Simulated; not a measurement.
{"formula": "KTi2H2F11", "space_group": "P-1", "property": "band gap", "method": {"name": "HSE06, without phonons or spin–orbit coupling, but for the values that name the coupling", "program": "dft", "known_error": "We have no test on such crystals, and in our tests on other compounds of early transition metals HSE06 was usually wider than the measured gap, mostly an edge of absorption, by 0.4 to 1.0 eV."}, "notes": ["Coordinates of k are in the reciprocal axes of the conventional cell."], "values": {"band_gap_eV": 6.83, "gap_type": "direct", "valence_top_at": "zone-boundary point k = (0.5, 0.5, 0)", "conduction_bottom_at": "zone-boundary point k = (0.5, 0.5, 0)", "least_direct_gap_eV": 6.83, "band_gap_with_spin_orbit_eV": 6.83}, "structure": {"cell": {"a": 10.143, "b": 10.292, "c": 10.597, "alpha": 79.69, "beta": 65.08, "gamma": 61.03}, "sites": [["K", "2i", 0.1777, 0.086, 0.453], ["K", "2i", 0.2615, 0.1598, 0.793], ["Ti", "2i", 0.1945, 0.5932, 0.8903], ["Ti", "2i", 0.1979, 0.8519, 0.1215], ["Ti", "2i", 0.3485, 0.2508, 0.1156], ["Ti", "2i", 0.3581, 0.5034, 0.3431], ["H", "2i", 0.138, 0.3984, 0.5597], ["H", "2i", 0.126, 0.8171, 0.6441], ["H", "2i", 0.4302, 0.8507, 0.6018], ["H", "2i", 0.4416, 0.7366, 0.3833], ["F", "2i", -0.0095, 0.8955, 0.2321], ["F", "2i", 0.017, 0.3461, 0.0076], ["F", "2i", 0.1018, 0.8627, 0.5649], ["F", "2i", 0.1415, 0.306, 0.5963], ["F", "2i", 0.1489, 0.2844, 0.2394], ["F", "2i", 0.1584, 0.5351, 0.4763], ["F", "2i", 0.1638, 0.9837, 0.991], ["F", "2i", 0.1705, 0.7471, 0.7723], ["F", "2i", 0.1999, 0.7065, 0.0192], ["F", "2i", 0.2223, 0.9563, 0.2193], ["F", "2i", 0.2266, 0.4657, 0.7745], ["F", "2i", 0.2556, 0.4298, 0.0142], ["F", "2i", 0.2623, 0.6793, 0.2487], ["F", "2i", 0.3345, 0.4027, 0.2228], ["F", "2i", 0.3663, 0.1397, 0.9939], ["F", "2i", 0.3622, 0.9548, 0.6086], ["F", "2i", 0.3965, 0.6056, 0.4343], ["F", "2i", 0.4344, 0.5312, 0.8083], ["F", "2i", 0.4371, 0.7554, 0.0093], ["F", "2i", 0.4486, 0.109, 0.2164], ["F", "2i", 0.4604, 0.3233, 0.4109], ["F", "2i", 0.4599, 0.821, 0.3512]], "relaxed_in": "r²SCAN", "starting_structure": "a calculated one from the Materials Project"}, "ground_state": {"method": "r²SCAN", "program": "dft", "energy_above_hull_meV_per_atom": 0, "band_gap_eV": 5.18, "magnetic_order": "none"}, "notes_on_the_results": {"notes": ["Spin–orbit coupling doesn't change the gap in r²SCAN on this structure, and so is taken not to change HSE06's."]}, "run_times": {"this_property": ["HSE06 single point with band energies (64 atoms, 8 k-points, bands at 4 k-points): 38 s on 32 vCPUs (AMD EPYC).", "r²SCAN+SOC single point with band energies (64 atoms, 18 k-points, with a search for the band edges over many further k-points): 95 s on 16 vCPUs (AMD EPYC).", "Together these used 46 vCPU-minutes.", "Of these, the runs added for a study of the band edges with spin–orbit coupling (methods run: r²SCAN+SOC) used 25 vCPU-minutes.", "A calculation may also rest on runs that weren't added for it."]}}